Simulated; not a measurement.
{"formula": "CoFeTi4S8", "space_group": "P-1", "property": "magnetic moments under pressure", "method": {"name": "r²SCAN, from cells of slightly less and more volume with the shape and atoms relaxed, at 0 K", "program": "dft", "known_error": "In our tests of r²SCAN on three strongly magnetic metals, the net moment's fall with pressure was within 12% of the measured one in two of them, but three times too small in YFe₂, and in 29 crystals whose d ln m/d ln V was 1 or more, another meta-GGA found no magnetic order in half, and typically differed by a factor of two in the rest."}, "notes": ["The remaining notes are on the crystal's structure and ground state.", "Without a U, r²SCAN can turn an insulating sulfide or selenide with moments into a metal, as r²SCAN did GaV₄S₈ in our tests, though most such metals had no gap in HSE06 either.", "r²SCAN can give a metal moments that are too large, or that the real one lacks, and can choose the wrong order."], "structure": {"cell": {"a": 5.959, "b": 6.676, "c": 6.845, "alpha": 75.15, "beta": 90.02, "gamma": 63.37}, "sites": [["Co", "1a", 0, 0, 0], ["Fe", "1b", 0, 0, 0.5], ["Ti", "2i", 0.2693, 0.4902, 0.6276], ["Ti", "2i", 0.2674, 0.4907, 0.1269], ["S", "2i", 0.0375, 0.2553, 0.688], ["S", "2i", 0.0377, 0.2542, 0.1848], ["S", "2i", 0.4498, 0.7588, 0.5603], ["S", "2i", 0.4476, 0.759, 0.0602]], "relaxed_in": "r²SCAN", "starting_structure": "a calculated one from the Materials Project"}, "values": {"log_moment_slope_with_log_volume": 2.27, "hydrostatic_bulk_modulus_GPa": 74.5}, "ground_state": {"method": "r²SCAN", "program": "dft", "energy_above_hull_meV_per_atom": 11, "magnetic_order": "ferrimagnetic"}, "notes_on_the_results": {"notes": ["With 2% less and more volume (steps of 0.02 in ln V), and the shape and atoms relaxed, in the same magnetic order, the pressure changes by +1.56 and −1.42 GPa, which is a bulk modulus of 74.5 GPa. Each 1% of volume changes a by 0.36%, b by 0.35% and c by 0.31%, and the angles too.", "The integral of the spin density's size, which is 0.55 μB per atom, changes by −4.56% when squeezed and by +4.52% when stretched, so d ln m/d ln V is 2.27. The net moment changes by +0.117 and −0.124 μB per formula unit."]}, "run_times": {"this_property": ["r²SCAN relaxation in a fixed cell, 9 runs (14 atoms, 448 k-points, spin-polarised): from 53 s (2 steps) to 5.9 min (4 steps) on 16 vCPUs, summing to 30 min."]}}